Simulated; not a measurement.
{"series": "Permittivity and gap: anatase TiO₂, as a (hkl) film at +0.5% biaxial strain", "what_changes": "the film's plane", "about": "These values are gathered from the members' own records, and the series may have further members that aren't given here. A pair of members is compared in the methods that have both. The methods disagree on it if two put it in opposite orders, each by more than any stated margin, and it's otherwise too close to tell if one is within that margin. Signs are counted likewise. A percentage is null where the mean size is within the margin. Agreement between methods doesn't show that they're right.", "quantities": [{"quantity": "1000 over the static permittivity normal to the film", "methods_and_checks": ["DFT in VASP at 0 K, in small ordered cells, from structures that the learned potential PET-MAD proposed. Each functional has its own relaxations. A ferroelectric cell's permittivity is that of one frozen domain. So a dopant or strain that makes it more polar can lower it here, and yet raise it at room temperature, by bringing the Curie point nearer. No such permittivity has a check against measurements. Of the checks against measurements that bear on such cells, r²SCAN+rVV10 passed 1 and missed 3, as the members' records say."], "members": [{"member": "(001)", "r²SCAN+rVV10": 36.3, "PBEsol": 34.0, "LDA": 36.7}, {"member": "(100)", "r²SCAN+rVV10": 18.1, "PBEsol": 16.8, "LDA": 19.8}, {"member": "(101)", "r²SCAN+rVV10": 19.4, "PBEsol": 17.9, "LDA": 21.1}, {"member": "(112)", "r²SCAN+rVV10": 20.2, "PBEsol": 18.4, "LDA": 21.8}], "agreement": {"margin": 0.5, "all methods": {"on_each_member's_sign": {"agree": 4, "disagree": 0}, "on_each_pair's_order": {"agree": 5, "disagree": 0, "too_close_to_tell": 1}}, "PBEsol against r²SCAN+rVV10": {"on_each_member's_sign": {"agree": 4, "disagree": 0}, "on_each_pair's_order": {"agree": 5, "disagree": 0, "too_close_to_tell": 1}, "mean_difference": -1.72, "mean_absolute_difference_as_percent_of_the_mean_size": 7.3, "mean_absolute_difference_in_changes_between_members_as_percent_of_their_mean_size": 6.0}, "LDA against r²SCAN+rVV10": {"on_each_member's_sign": {"agree": 4, "disagree": 0}, "on_each_pair's_order": {"agree": 6, "disagree": 0}, "mean_difference": 1.35, "mean_absolute_difference_as_percent_of_the_mean_size": 5.7, "mean_absolute_difference_in_changes_between_members_as_percent_of_their_mean_size": 7.2}}}, {"quantity": "1000 over the mean static permittivity", "methods_and_checks": ["DFT in VASP at 0 K, in small ordered cells, from structures that the learned potential PET-MAD proposed. Each functional has its own relaxations. A ferroelectric cell's permittivity is that of one frozen domain. So a dopant or strain that makes it more polar can lower it here, and yet raise it at room temperature, by bringing the Curie point nearer. No such permittivity has a check against measurements. Of the checks against measurements that bear on such cells, r²SCAN+rVV10 passed 1 and missed 3, as the members' records say."], "members": [{"member": "(001)", "r²SCAN+rVV10": 19.0, "PBEsol": 17.3, "LDA": 20.6}, {"member": "(100)", "r²SCAN+rVV10": 20.4, "PBEsol": 18.8, "LDA": 22.0}, {"member": "(101)", "r²SCAN+rVV10": 20.3, "PBEsol": 18.6, "LDA": 21.8}, {"member": "(112)", "r²SCAN+rVV10": 20.5, "PBEsol": 18.8, "LDA": 22.0}], "agreement": {"margin": 0.4, "all methods": {"on_each_member's_sign": {"agree": 4, "disagree": 0}, "on_each_pair's_order": {"agree": 3, "disagree": 0, "too_close_to_tell": 3}}, "PBEsol against r²SCAN+rVV10": {"on_each_member's_sign": {"agree": 4, "disagree": 0}, "on_each_pair's_order": {"agree": 3, "disagree": 0, "too_close_to_tell": 3}, "mean_difference": -1.67, "mean_absolute_difference_as_percent_of_the_mean_size": 8.4, "mean_absolute_difference_in_changes_between_members_as_percent_of_their_mean_size": 6.5}, "LDA against r²SCAN+rVV10": {"on_each_member's_sign": {"agree": 4, "disagree": 0}, "on_each_pair's_order": {"agree": 3, "disagree": 0, "too_close_to_tell": 3}, "mean_difference": 1.55, "mean_absolute_difference_as_percent_of_the_mean_size": 7.7, "mean_absolute_difference_in_changes_between_members_as_percent_of_their_mean_size": 8.7}}}, {"quantity": "the permittivity between fields of ±1 MV/cm normal to the film", "methods_and_checks": ["DFT in VASP at 0 K, in small ordered cells, from structures that the learned potential PET-MAD proposed. Each functional has its own relaxations. Of the checks against measurements that bear on such cells, r²SCAN+rVV10 passed none and missed 1, as the members' records say."], "members": [{"member": "(001)", "r²SCAN+rVV10": 27.6, "PBEsol": 29.4, "LDA": 27.3}, {"member": "(100)", "r²SCAN+rVV10": 54.8, "PBEsol": 59.4, "LDA": 50.4}, {"member": "(101)", "r²SCAN+rVV10": 51.2, "PBEsol": 55.6, "LDA": 47.3}, {"member": "(112)", "r²SCAN+rVV10": 49.4, "PBEsol": 54.0, "LDA": 45.9}], "agreement": {"margin": 1.5, "all methods": {"on_each_member's_sign": {"agree": 4, "disagree": 0}, "on_each_pair's_order": {"agree": 5, "disagree": 0, "too_close_to_tell": 1}}, "PBEsol against r²SCAN+rVV10": {"on_each_member's_sign": {"agree": 4, "disagree": 0}, "on_each_pair's_order": {"agree": 6, "disagree": 0}, "mean_difference": 3.85, "mean_absolute_difference_as_percent_of_the_mean_size": 8.4, "mean_absolute_difference_in_changes_between_members_as_percent_of_their_mean_size": 10.3}, "LDA against r²SCAN+rVV10": {"on_each_member's_sign": {"agree": 4, "disagree": 0}, "on_each_pair's_order": {"agree": 5, "disagree": 0, "too_close_to_tell": 1}, "mean_difference": -3.03, "mean_absolute_difference_as_percent_of_the_mean_size": 6.6, "mean_absolute_difference_in_changes_between_members_as_percent_of_their_mean_size": 15.2}}}, {"quantity": "the gap, in eV", "methods_and_checks": ["DFT in VASP at 0 K, in small ordered cells, from structures that the learned potential PET-MAD proposed. Each functional has its own relaxations, but for the hybrids and any G₀W₀, which are on the r²SCAN+rVV10 structures. Of the checks against measurements that bear on such cells, HSE06 passed 1 and missed none, as the members' records say."], "members": [{"member": "(001)", "r²SCAN+rVV10": 2.49, "PBEsol": 2.09, "LDA": 2.06, "HSE06": 3.64, "dielectric-dependent hybrid": 3.44}, {"member": "(100)", "r²SCAN+rVV10": 2.56, "PBEsol": 2.15, "LDA": 2.12, "HSE06": 3.7, "dielectric-dependent hybrid": 3.51}, {"member": "(101)", "r²SCAN+rVV10": 2.55, "PBEsol": 2.14, "LDA": 2.12, "HSE06": 3.69, "dielectric-dependent hybrid": 3.5, "G₀W₀": 3.87}, {"member": "(112)", "r²SCAN+rVV10": 2.54, "PBEsol": 2.13, "LDA": 2.11, "HSE06": 3.68, "dielectric-dependent hybrid": 3.49}], "agreement": {"margin": 0.02, "all methods": {"on_each_member's_sign": {"agree": 4, "disagree": 0}, "on_each_pair's_order": {"agree": 3, "disagree": 0, "too_close_to_tell": 3}}, "PBEsol against r²SCAN+rVV10": {"on_each_member's_sign": {"agree": 4, "disagree": 0}, "on_each_pair's_order": {"agree": 3, "disagree": 0, "too_close_to_tell": 3}, "mean_difference": -0.408, "mean_absolute_difference_as_percent_of_the_mean_size": 16.1, "mean_absolute_difference_in_changes_between_members_as_percent_of_their_mean_size": 13.6}, "LDA against r²SCAN+rVV10": {"on_each_member's_sign": {"agree": 4, "disagree": 0}, "on_each_pair's_order": {"agree": 3, "disagree": 0, "too_close_to_tell": 3}, "mean_difference": -0.432, "mean_absolute_difference_as_percent_of_the_mean_size": 17.1, "mean_absolute_difference_in_changes_between_members_as_percent_of_their_mean_size": 13.6}, "HSE06 against r²SCAN+rVV10": {"on_each_member's_sign": {"agree": 4, "disagree": 0}, "on_each_pair's_order": {"agree": 3, "disagree": 0, "too_close_to_tell": 3}, "mean_difference": 1.14, "mean_absolute_difference_as_percent_of_the_mean_size": 45.1, "mean_absolute_difference_in_changes_between_members_as_percent_of_their_mean_size": 13.6}, "dielectric-dependent hybrid against r²SCAN+rVV10": {"on_each_member's_sign": {"agree": 4, "disagree": 0}, "on_each_pair's_order": {"agree": 3, "disagree": 0, "too_close_to_tell": 3}, "mean_difference": 0.95, "mean_absolute_difference_as_percent_of_the_mean_size": 37.5, "mean_absolute_difference_in_changes_between_members_as_percent_of_their_mean_size": 0.0}}}]}